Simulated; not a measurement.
{"formula": "Li5BiO5", "space_group": "C2/m", "property": "spin–orbit splittings at the band edges", "method": {"name": "r²SCAN with spin–orbit coupling", "program": "dft", "known_error": "In our tests on 11 semiconductors with no atom heavier than tellurium, r²SCAN's split-off energies were typically 5% under the measured ones (in Carrier and Wei, arXiv:cond-mat/0403409), while its gaps are usually too narrow, and its spin splittings have had only one test against measurement (Sakano et al., arXiv:1205.3005)."}, "notes": ["The bands, and so the gap, were made self-consistent with spin–orbit coupling, with no atom moved.", "The crystal has an inversion, which with time reversal keeps every level twofold, so no band's spins are split.", "Coordinates of k are in the reciprocal axes of the conventional cell.", "The remaining notes are on the crystal's structure and ground state.", "The gap in r²SCAN is typically 20 to 30% too narrow, by our tests."], "structure": {"cell": {"a": 9.83, "b": 4.196, "c": 5.944, "beta": 109.45}, "sites": [["Li", "2a", 0, 0, 0], ["Li", "4i", 0.2878, 0, 0.1564], ["Li", "4i", 0.3111, 0, 0.64], ["Bi", "2c", 0, 0, 0.5], ["O", "2d", 0, 0.5, 0.5], ["O", "4i", 0.1492, 0, 0.3212], ["O", "4i", 0.1642, 0, 0.8259]], "relaxed_in": "r²SCAN", "starting_structure": "a calculated one from the Materials Project"}, "values": {"r²SCAN_gap_without_the_coupling_eV": 2.13, "r²SCAN_gap_with_the_coupling_eV": 2.16, "valence_top_at": "zone-boundary point k = (1, 0, 0)", "conduction_bottom_at": "Γ", "valence_spin_splitting_meV": 0, "valence_spin_splitting_coefficient_α_eV_Å": 0, "conduction_spin_splitting_meV": 0, "conduction_spin_splitting_coefficient_α_eV_Å": 0}, "ground_state": {"method": "r²SCAN", "program": "dft", "energy_above_hull_meV_per_atom": 0, "magnetic_order": "none"}, "notes_on_the_results": {"notes": ["Without the coupling, neither edge is a threefold level that lies clear of the other bands, so no split-off energy is given.", "The remaining notes are on the crystal's structure and ground state.", "The crystal's relaxation began in space group Cm with 11 atoms in the primitive cell, and ended within 0.03 Å of the higher symmetry of space group C2/m."]}, "run_times": {"this_property": ["r²SCAN+SOC single point with band energies (11 atoms, 100 k-points, with a search for the band edges over many further k-points): 8 s on 16 vCPUs (AMD EPYC)."]}}